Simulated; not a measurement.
{"formula": "RbMoO3(IO3)", "space_group": "Pna2_1", "property": "point defect", "of": {"defect": "N on O's site", "site": ["O", "4a", 0.0611, 0.5183, 0.9744]}, "method": {"name": "HSE06 supercell at one k-point, with the atoms held where r²SCAN left them after a search in PBEsol, and corrected for its size", "program": "VASP 6.6.1, with our DFT code for the band gap and the permittivities, and pydefect 0.10.1 for the correction"}, "notes": ["VASP then ran HSE06 on six of the defect's structures and on the perfect cell, with the atoms held. Those are the states that were stable in r²SCAN or might become so, and the hybrid hasn't tested any other charge. The valence-band top is the perfect cell's highest level, moved by r²SCAN's step from its k-point to the true top, and the gap of 3.8 eV is HSE06's by our DFT code. These values leave out spin–orbit coupling, which hardly changes the ground state's gap.", "In such a compound of Mo, HSE06's gap may be too wide as well as too narrow, and the levels' depths err with it.", "The remaining notes are on the crystal's structure and ground state.", "The gap in r²SCAN is typically 20 to 30% too narrow, by our tests."], "caution": "Some of these results are doubtful; see the notes after them.", "structure": {"cell": {"a": 7.744, "b": 10.315, "c": 7.38}, "sites": [["Rb", "4a", 0.0198, 0.1193, 0], ["Mo", "4a", 0.0073, 0.4697, 0.2326], ["I", "4a", 0.2219, 0.7407, 0.0678], ["O", "4a", 0.0611, 0.5183, 0.9744], ["O", "4a", 0.0717, 0.1556, 0.5623], ["O", "4a", 0.1319, 0.6516, 0.6687], ["O", "4a", 0.1359, 0.6596, 0.2705], ["O", "4a", 0.2016, 0.3916, 0.2653], ["O", "4a", 0.2193, 0.39, 0.684]], "relaxed_in": "r²SCAN", "starting_structure": "a measured one from the Crystallography Open Database"}, "values": {"host_band_gap_eV": 3.76, "stable_charges": [3, -1], "further_charges_may_be_stable": true, "transition_levels": [{"charges": "+3/-1", "above_valence_band_eV": 1.98, "below_conduction_band_eV": 1.78}]}, "ground_state": {"method": "r²SCAN", "program": "our DFT code", "energy_above_hull_meV_per_atom": 0, "magnetic_order": "none"}, "notes_on_the_results": {"notes": ["Charges from +3 to −1 were calculated, in a supercell of 72 atoms whose images lie 10.7 Å apart. There, at one mean-value k-point, away from Γ, VASP relaxed 19 defect structures with PBEsol, and then, with r²SCAN, the best at each charge that the defect held. A relaxation stops, often at its first step in the second functional, once it is predicted to gain under 4 meV more in the first or 8 meV in the second, and that gain is counted. One that runs out of steps may have up to 50 meV left. The size correction (after Kumagai and Oba) uses a static permittivity of 9 to 22 by axis. Of three sites it is on the one that is lowest at a charge of −1, by 0.19 and 0.37 eV in PBEsol. Its other charges were started only there, and on another site its levels may differ. Of the six sites that O has, only three were calculated.", "As the Fermi level rises through the gap, the defect's charge goes from +3 to −1. (+3/−1) lies 1.98 eV above the valence-band top and 1.78 eV below the conduction-band bottom. It takes more than one electron at once (negative U), and there the charge +2 lies 0.26 eV higher, +1 lies 0.86 eV higher and 0 lies 0.38 eV higher.", "Counting from the valence-band top, the study from r²SCAN's energies, in the same gap, has (+3/−1) at 1.84 eV.", "At a charge of −1, it has 2 Mo at 1.84 to 1.94 Å, where O had 2 Mo at 1.87 to 2.01 Å. At a charge of +3, it has 2 O at 1.39 to 1.42 Å and 1 Mo at 2.10 Å, where O had 2 Mo at 1.87 to 2.01 Å (of which 1 Mo is now 2.10 Å away), and lies 0.7 Å off the site, and 2 O atoms have moved 0.9 to 1.0 Å towards the defect's site.", "At a charge of +2, HSE06 leaves a force of 1.0 eV/Å, net of any in the perfect cell, on an atom of a localised state that misses being stable by 0.26 eV, so that state might gain up to some tenths of an eV by relaxing.", "No charge more positive than +3 was calculated, though it may reach one, so a level may be missing. Only the nearest neighbours are listed, so longer bonds may be left out."], "on_the_method": {"known_error": "Only two deep acceptors' levels were checked, which were 0.06 and 0.13 eV deeper than measured."}}, "run_times": {"this_property": ["Our DFT code, r²SCAN single point (36 atoms, 3×3×3 k-mesh): 49 s on 4 vCPUs (Intel Xeon).", "Our DFT code, HSE06 single point with band energies (36 atoms, 3×3×3 k-mesh, bands at 2 k-points): 3.5 min on 32 vCPUs (Intel Xeon).", "Our DFT code, r²SCAN single point with band energies (36 atoms, 32 k-points, bands at 4 k-points): 21 s on 16 vCPUs (Intel Xeon).", "Our DFT code, r²SCAN DFPT Γ-point phonons, permittivity and Born charges with their ground state (36 atoms, 36 k-points, further k-points of its own for the field's response): 7.3 min on 16 vCPUs (Intel Xeon).", "pydefect, finite-size charge corrections, 33 runs: 2 to 4 s each on 4 vCPUs, summing to 77 s.", "Its runs, timed or not, include those on the perfect crystal, and the semilocal search for the defect's structures."]}}